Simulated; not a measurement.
{"formula": "Sc4CSb2", "space_group": "I4/mmm", "property": "orbital make-up of the electronic states", "method": {"name": "r²SCAN, with Löwdin's projections of the states", "program": "our DFT code", "known_error": "In our tests on 61 crystals, our DFT code and VASP agreed within 0.05 eV on a centre and 1 point on a share nine times in ten, but another choice of orbitals often changes a share by 10 to 60% of itself, and typically moves a centre by 0.1 eV, or by 0.3 for an early metal's d and 0.7 for a metal's p."}, "notes": ["Our DFT code projects the states on free atoms' orbitals, made orthogonal by Löwdin's method, and our own script averages over energy, so counts and shares are approximate.", "A shell's centre is the mean energy of the middle 80% of its filled states, over all its element's atoms, and its marks are the means around their 10% and 90% points. Its count includes its share of the bonds, so a formally empty shell has one too.", "Energies are from the Fermi level, and states are counted down to −17 eV. A shell may have gaps between its marks, so its centre is a mean and needn't be a level. Weight in a distant band can pull a mark far out, and the centre too.", "Densities of states are of both spins, and are converged to about 5%, except beside narrow peaks and in dips. Those at the Fermi level are averaged over about 0.1 eV, so beside a steep edge they take in its tail.", "The rest of the states lies in shells that aren't named, such as most elements' outer s, or in no orbital, as between the atoms. Most metals' empty p shells aren't projected on, so their neighbours' counts and shares take in part of that weight.", "The d shell of Sc is wide enough to take in part of the neighbours' states, so its weight in the filled states and at the Fermi level can be too high.", "These states are calculated without spin–orbit coupling, which would split Sb 5p."], "caution": "The crystal's structure or ground state is in some doubt; see the notes after the results.", "structure": {"cell": {"a": 4.441, "c": 14.855}, "sites": [["Sc", "4c", 0, 0.5, 0], ["Sc", "4e", 0, 0, 0.1542], ["C", "2a", 0, 0, 0], ["Sb", "4e", 0, 0, 0.3555]], "relaxed_in": "r²SCAN", "starting_structure": "a calculated one from the Open Quantum Materials Database"}, "values": {"filled_shells": {"Sc 3d": {"electrons_per_atom": 1.9, "centre_eV": -2.58, "lower_mark_eV": null, "upper_mark_eV": -0.2}, "C 2p": {"electrons_per_atom": 3.5, "centre_eV": -3.15, "lower_mark_eV": -4.7, "upper_mark_eV": -2.1}, "Sb 5s": {"electrons_per_atom": 1.6, "centre_eV": -10.16, "lower_mark_eV": -10.6, "upper_mark_eV": -9.0}, "Sb 5p": {"electrons_per_atom": 4.0, "centre_eV": -3.4, "lower_mark_eV": -4.9, "upper_mark_eV": -2.4}}, "states_at_the_fermi_level_per_eV_per_atom": 0.7, "mean_states_per_eV_per_atom_in_ranges_from_the_fermi_level": {"−1.5 to 0 eV": 0.22, "−0.3 to 0 eV": 0.65, "0 to 0.3 eV": 0.74, "0 to 1.5 eV": 0.99}, "shares_at_the_fermi_level_percent": {"Sc 3d": 89, "Sb 5p": 3, "C 2p": 2, "the rest": 7}, "states_at_the_fermi_level_per_eV_per_atom_of_its_element": {"Sc 3d": 1.08, "C 2p": 0.077, "Sb 5s": 0.006, "Sb 5p": 0.068}}, "ground_state": {"method": "r²SCAN", "program": "our DFT code", "energy_above_hull_meV_per_atom": 0, "magnetic_order": "ferromagnetic", "kind_of_order_is_decided_in_this_method": false}, "notes_on_the_results": {"notes": ["Part of Sc 3d lies far down, among the s bands, which pull its lower mark down to −7.2 eV, so that isn't given as a value.", "Within 1.5 eV of the Fermi level the density of states, per eV and atom and averaged over about 0.1 eV, is highest (1.43) at +1.05 eV. Within 1.5 eV of the Fermi level it is lowest (0.039) at −0.90 eV.", "The remaining notes are on the crystal's structure and ground state.", "The magnetic order is undecided, since the lowest states are too close to rank with confidence. DFT often gives a metal weak moments that the real one lacks, so this one's may not be real."]}, "run_times": {"this_property": ["Our DFT code, r²SCAN single point with density of states (7 atoms, 8×8×8 k-mesh, 16×16×16 k-mesh for the density of states, spin-polarised): 37 s on 16 vCPUs (AMD EPYC)."]}}